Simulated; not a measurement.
{"formula": "BaSrTiSe4", "space_group": "P2_1/m", "property": "large polarons", "method": {"name": "r²SCAN+rVV10, by Fröhlich's model and Feynman's solution of it, from the band masses, the Born charges and the vibrations at Γ, with the response to a field in r²SCAN", "program": "dft", "known_error": "In our tests on six simple semiconductors and halides, the electrons' coupling lay within 20% of the value that follows from measurements in five (listed by Devreese, arXiv:cond-mat/0004497) and was half of it in CuCl (whose measured phonon we took from memory), and holes, edges of d or f bands and compounds of Pb, Bi or Po weren't tested."}, "notes": ["Spin–orbit coupling is left out. Where an edge is made of the levels of Se, other than s levels, it can change that carrier's mass severalfold, and the other values change with the mass.", "Masses are in electron masses, at the polar phonons' energy from each band edge, and α is the Fröhlich coupling. The model leaves out short-range forces, which can trap a carrier whatever its α.", "Here k is in the reciprocal vectors of the cell that is given.", "The remaining notes are on the crystal's structure and ground state.", "The gap in r²SCAN+rVV10 is typically 20 to 30% too narrow, by our tests."], "caution": "Some of these results are doubtful; see the notes after them.", "structure": {"cell": {"a": 7.053, "b": 6.983, "c": 8.948, "beta": 108.31}, "sites": [["Ba", "2e", 0.2284, 0.25, 0.4305], ["Sr", "2e", 0.277, 0.25, 0.9502], ["Ti", "2e", 0.7198, 0.25, 0.8067], ["Se", "2e", 0.903, 0.25, 0.0767], ["Se", "2e", 0.9172, 0.25, 0.6339], ["Se", "4f", 0.4911, 0.5086, 0.7485]], "relaxed_in": "r²SCAN+rVV10", "starting_structure": "a calculated one from the Alexandria database"}, "values": {"electron_frohlich_coupling": null, "electron_polaron_binding_meV": null, "electron_polaron_mass_m_e": null, "hole_frohlich_coupling": null, "hole_polaron_binding_meV": null, "hole_polaron_mass_m_e": null, "mean_longitudinal_polar_phonon_meV": null}, "ground_state": {"method": "r²SCAN+rVV10", "program": "dft", "energy_above_hull_meV_per_atom": 19, "magnetic_order": "none"}, "notes_on_the_results": {"notes": ["A polar vibration is so soft that the coupling depends on small errors in the forces. The lowest polar one lies at 8i cm⁻¹, and its kinetic energy is 72% Se and 25% Sr. Adding (2.5 meV)² to the square of each vibration's energy changes the coupling by more than our limit of 8%.", "ε∞ is 5.59 and ε₀ is too large to be sure of, and 1/ε∞ − 1/ε₀, as a mean over directions, is 0.176. The longitudinal polar modes that screen most lie between 1 and 20 meV. One mean stands for them only roughly. Of all this, only ε∞ counts as a value.", "Electrons, at a point near k = (0.25, 0, 0.06): the conductivity mass is 1.2, and α uses ⟨√m⟩² = 1.3. Summed over the polar modes, α is 11.41, and with a mean phonon of 6 meV the length √(ħ/2mω) is 21.9 Å. The polaron is bound by 100 meV, and its mass is 510. With the band's anisotropy, the coupling is taken to add to the polaron's mass as α = 13.09 would in a round band. By direction and band, the masses run from about 0.83 to 3.9 or more, so one mass stands for them only roughly. The polaron's binding and mass are unsure, since so strongly coupled a carrier may well trap itself and hop, which a large polaron's model doesn't describe. None of these numbers for the electrons counts as a value, since they rest on that soft vibration.", "Holes, at a point near k = (0.25, 0, −0.03): the conductivity mass is 0.83, and α uses ⟨√m⟩² = 1.2. Summed over the polar modes, α is 10.51, and with a mean phonon of 6 meV the length √(ħ/2mω) is 22.5 Å. The polaron is bound by 89.2 meV, and its mass is 1400. With the band's anisotropy, the coupling is taken to add to the polaron's mass as α = 17.92 would in a round band. By direction and band, the masses run from about 0.34 to 8.4 or more, so one mass stands for them only roughly. The polaron's binding and mass are unsure, since so strongly coupled a carrier may well trap itself and hop, which a large polaron's model doesn't describe. None of these numbers for the holes counts as a value, since they rest on that soft vibration.", "The lowest vibration at Γ, at 8i cm⁻¹, is too near zero to tell whether the crystal would distort."]}, "run_times": {"this_property": ["r²SCAN+rVV10 finite-difference Γ-point phonons with their ground state (14 atoms, 36 k-points): 2.1 min on 16 vCPUs (AMD EPYC).", "r²SCAN DFPT permittivity and Born charges with their ground state (14 atoms, 36 k-points, further k-points of its own for the field's response): 37 s on 16 vCPUs (AMD EPYC).", "r²SCAN+rVV10 single point with band energies, 2 runs (14 atoms, 24 k-points): 22 s (bands at 196 k-points) and 24 s (bands at 197 k-points) on 16 vCPUs (AMD EPYC).", "r²SCAN+rVV10 single point with band energies (14 atoms, 24 k-points, bands at 1 k-point): 14 s on 4 vCPUs (AMD EPYC).", "Together these used 56 vCPU-minutes."]}}